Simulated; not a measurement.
{"material": "amorphous SiO₂/largely crystalline HfO₂ with an oxide layer of 50% Mg and 50% Sm", "family": "dipole layers between amorphous silica and largely crystalline hafnia", "design": {"dopant": "Mg", "codopant": "Sm", "share": 50}, "added_cations_1e14_per_cm2": {"Mg": 3.63, "Sm": 3.63}, "method": "Learned potentials made this structure. NEP89 quenched the two films, and PET-MAD relaxed them, and then, with every mass set to 25 u, melted the middle of the stack at 5000 K, held it at 3200 K for 4.5 ps, cooled it to 1400 K in 9 ps and then to 100 K, and relaxed it. r²SCAN in our DFT code at 500 eV (PAW, Γ point, dipole correction) then relaxed it for up to 12 steps, towards 0.12 eV/Å. Atoms tagged 0 stayed where the potentials put them, and those tagged 2 moved as one body. The undoped stacks' and crystalline oxides' values were calculated beforehand in our DFT code, with the same PAW files. A threshold shift is the vacuum step of a blank, which is the same stack with a layer of HfO₂, less this stack's. The learned potential is poor for open 4f shells, so it melted Y in place of Sm, and only the DFT relaxation tells the two apart. There Sm is trivalent, with its 4f electrons held in the core, so their levels are left out of the gap.", "check_against_measurements": "This method missed its check: for six elements, differences between mean shifts were 0.32 V off, where 0.25 was allowed and predicting no change gives 0.44. That supports a large change's direction, and not its size. The other quantities are unchecked. No measured shift was compared for Sm.", "limits": "There is no silicon channel, gate metal or fixed charge, and the layer was put at the interface by hand. The potentials have no explicit long-range electrostatics. PET-MAD's energies favour large dipoles more than r²SCAN's do, so it probably exaggerates differences between layers. The slab's free faces can set its gap. The melt's height is fixed by an assumed volume for each oxide, which the added thickness mostly repeats.", "note": "This is one small glass. Its step scatters from glass to glass by 0.6 to 1.2 V, depending on the layer, so only the mean of many is a prediction. A state's shares are as our DFT code divides it among the atoms, and another division would give other shares.", "caution": "Some of these results are doubtful; see the notes after them.", "zero_of_the_shifts": "The blank only adds HfO₂ to HfO₂, which should shift nothing, yet its vacuum step lies 0.26 ± 0.05 V from that of the stack with no layer, for an unknown cause. So the zero of these shifts is unsure by about that much, and those from the blank were mostly more negative than the measured ones.", "threshold_shift_of_all_cells_V": {"mean": -0.436, "standard_error": 0.072, "cells": 128, "mean_from_the_stack_with_no_layer": -0.172}, "r2SCAN": {"vacuum_step_hafnia_less_silica_eV": -0.207, "slab_gap_eV": 4.169, "highest_filled_state_shares": {"Si": 0.0, "O": 0.95, "Hf": 0.04, "Sm": 0.0, "Mg": 0.0}, "lowest_empty_state_shares": {"Si": 0.12, "O": 0.68, "Hf": 0.03, "Sm": 0.14, "Mg": 0.03}, "threshold_shift_V": -1.645, "largest_force_left_eV_per_angstrom": 0.081, "dopants": {"Mg": {"effective_coordination_number": 4.19, "oxygen_bond_angstrom": 1.984, "share_of_its_oxygens_on_Si": 0.35, "share_of_its_oxygens_on_Hf": 0.76}, "Sm": {"effective_coordination_number": 4.41, "oxygen_bond_angstrom": 2.274, "share_of_its_oxygens_on_Si": 0.47, "share_of_its_oxygens_on_Hf": 0.59}}, "Si_O_Si_bridges": 41, "oxygens_on_one_Si": 14, "O_O_bonds": 0}, "structure_from_the_learned_potentials": {"cell_angstrom": [10.5, 10.5, 29.0], "elements": "Si Si Si O O O O O Si O O O O O O O O O Si O Si O O O Si O O O O O Si O Si O O Si Si O Si Si Si O O O Si O O O Si O O Si O Si Si O O O O O O O O Si O O O Si Si O Si Si Hf O O Hf Hf O Hf O O O O O O Hf O Hf O Hf Hf O O Hf Hf O O O O Hf O O Hf O O O O Hf Hf Hf O Hf O O O O O Hf O O O O O Hf O Hf Hf O Hf O O O Hf O Hf O O O O O Hf O O O Sm O O O O Mg Sm O O Mg Sm O O O Mg O Mg Sm", "tags": "101000110010010110110100101010110101100011110110011011010001100101011000122122212221121222221212122211121121112211112121112121221111222221211121111111111111111111", "positions_angstrom": [[5.434, 9.474, 10.972], [5.356, 6.507, 6.066], [5.505, 1.659, 9.387], [4.18, 5.397, 5.905], [1.628, 4.806, 5.833], [1.114, 8.47, 8.0], [4.797, 2.541, 10.554], [2.503, 3.598, 11.804], [8.049, 5.33, 6.277], [6.78, 2.412, 8.73], [5.64, 9.08, 15.44], [6.089, 2.103, 6.214], [2.906, 4.525, 8.129], [4.575, 3.627, 17.681], [0.042, 10.028, 6.201], [8.578, 2.946, 11.48], [7.236, 6.298, 15.042], [6.75, 5.894, 5.472], [3.174, 5.553, 9.395], [3.811, 9.56, 11.236], [1.043, 8.726, 6.407], [5.525, 8.094, 10.026], [2.514, 9.02, 5.848], [9.442, 9.755, 8.534], [0.833, 1.91, 9.569], [4.476, 9.098, 7.752], [0.197, 1.108, 10.807], [7.927, 3.803, 6.786], [9.327, 2.41, 16.033], [8.487, 1.21, 6.983], [9.599, 3.923, 10.763], [3.397, 1.326, 12.356], [0.017, 8.71, 9.157], [10.499, 4.714, 11.984], [3.513, 2.834, 6.192], [7.861, 2.317, 15.341], [4.33, 10.009, 15.251], [0.571, 7.324, 5.747], [4.574, 1.642, 6.565], [4.758, 7.742, 8.586], [3.281, 2.377, 11.126], [0.249, 3.385, 9.764], [6.004, 0.297, 10.173], [4.708, 1.064, 15.075], [0.358, 5.767, 6.186], [2.426, 1.858, 9.842], [1.448, 10.144, 12.742], [5.62, 6.753, 7.648], [9.351, 6.058, 8.712], [1.858, 5.662, 10.38], [8.843, 5.025, 9.848], [4.083, 9.208, 6.171], [4.477, 5.296, 10.267], [1.648, 4.974, 11.823], [9.804, 0.37, 7.405], [9.661, 7.402, 9.505], [4.896, 7.964, 5.446], [0.142, 5.61, 7.807], [4.504, 1.344, 8.17], [6.302, 9.414, 12.322], [2.194, 5.786, 13.111], [0.369, 1.413, 8.11], [4.37, 0.25, 5.747], [3.583, 5.941, 14.065], [9.456, 5.36, 5.451], [9.334, 10.265, 12.473], [3.315, 7.041, 8.752], [0.194, 10.25, 11.67], [3.076, 10.256, 12.507], [8.207, 6.273, 7.598], [3.06, 4.377, 6.506], [7.349, 2.369, 7.194], [4.443, 2.953, 15.719], [9.824, 5.212, 23.497], [6.328, 8.019, 23.553], [8.024, 9.947, 19.296], [1.078, 9.17, 23.122], [9.826, 10.462, 23.498], [8.075, 3.919, 23.126], [4.615, 1.157, 18.048], [1.076, 7.7, 21.731], [1.074, 5.176, 21.539], [2.825, 5.212, 23.493], [6.587, 2.748, 16.291], [7.739, 3.15, 13.952], [2.826, 1.336, 22.023], [6.211, 3.899, 19.628], [8.078, 9.169, 23.126], [6.323, 2.769, 23.554], [6.325, 1.333, 22.028], [1.076, 3.92, 23.121], [8.074, 2.448, 21.74], [2.696, 1.101, 19.871], [2.827, 6.586, 22.023], [8.016, 5.123, 19.412], [4.584, 10.425, 21.54], [6.078, 9.101, 19.244], [2.827, 8.022, 23.548], [4.581, 5.176, 21.541], [4.576, 3.92, 23.124], [2.962, 3.944, 19.593], [2.836, 6.421, 19.849], [0.919, 10.082, 19.479], [8.077, 7.699, 21.737], [7.963, 6.117, 17.707], [4.731, 6.762, 13.241], [8.075, 5.173, 21.543], [8.788, 7.226, 16.172], [6.6, 7.794, 13.882], [2.826, 2.443, 18.301], [4.579, 7.7, 21.735], [9.824, 1.334, 22.026], [1.401, 6.006, 17.573], [3.141, 9.62, 16.313], [9.868, 5.859, 19.858], [6.397, 6.375, 19.939], [8.075, 10.424, 21.544], [6.389, 2.372, 18.374], [6.325, 5.21, 23.5], [9.832, 1.061, 19.822], [4.14, 4.452, 14.459], [2.645, 2.44, 16.299], [1.074, 10.425, 21.539], [9.795, 2.068, 17.975], [9.829, 8.021, 23.549], [4.486, 10.265, 19.477], [4.58, 9.17, 23.124], [1.074, 2.449, 21.732], [1.23, 5.158, 19.344], [8.363, 3.306, 18.592], [7.91, 0.814, 17.789], [9.821, 8.988, 19.498], [6.327, 6.583, 22.027], [4.577, 2.45, 21.734], [9.825, 6.585, 22.025], [6.326, 10.46, 23.502], [2.827, 10.462, 23.492], [6.379, 1.052, 19.935], [2.824, 2.772, 23.547], [0.316, 8.195, 16.11], [4.62, 5.177, 19.363], [0.727, 0.482, 17.611], [9.826, 2.771, 23.551], [7.939, 8.699, 17.52], [1.105, 10.043, 15.673], [7.264, 6.57, 12.385], [9.842, 5.85, 15.062], [4.789, 6.528, 17.882], [7.659, 0.816, 14.75], [7.388, 9.947, 16.101], [7.739, 1.15, 12.578], [0.83, 3.271, 18.447], [8.199, 8.618, 14.8], [5.577, 6.288, 11.431], [2.98, 7.522, 17.546], [2.97, 6.71, 15.346], [3.599, 9.579, 13.845], [0.619, 9.125, 10.585], [6.489, 7.446, 18.234], [2.777, 9.163, 19.078], [1.08, 6.326, 15.642], [8.481, 5.15, 13.566]]}, "structure_after_r2SCAN": {"cell_angstrom": [10.5, 10.5, 29.0], "elements": "Si Si Si O O O O O Si O O O O O O O O O Si O Si O O O Si O O O O O Si O Si O O Si Si O Si Si Si O O O Si O O O Si O O Si O Si Si O O O O O O O O Si O O O Si Si O Si Si Hf O O Hf Hf O Hf O O O O O O Hf O Hf O Hf Hf O O Hf Hf O O O O Hf O O Hf O O O O Hf Hf Hf O Hf O O O O O Hf O O O O O Hf O Hf Hf O Hf O O O Hf O Hf O O O O O Hf O O O Sm O O O O Mg Sm O O Mg Sm O O O Mg O Mg Sm", "tags": "101000110010010110110100101010110101100011110110011011010001100101011000122122212221121222221212122211121121112211112121112121221111222221211121111111111111111111", "positions_angstrom": [[5.369, 9.464, 10.964], [5.356, 6.507, 6.066], [5.5, 1.661, 9.386], [4.18, 5.397, 5.905], [1.628, 4.806, 5.833], [1.114, 8.47, 8.0], [4.785, 2.541, 10.542], [2.477, 3.578, 11.757], [8.049, 5.33, 6.277], [6.78, 2.412, 8.73], [5.59, 9.0, 15.364], [6.089, 2.103, 6.214], [2.906, 4.525, 8.129], [4.45, 3.496, 17.606], [0.042, 10.028, 6.201], [8.564, 2.998, 11.495], [7.163, 6.231, 15.014], [6.75, 5.894, 5.472], [3.165, 5.553, 9.386], [3.749, 9.559, 11.204], [1.043, 8.726, 6.407], [5.502, 8.1, 10.019], [2.514, 9.02, 5.848], [9.442, 9.755, 8.534], [0.82, 1.897, 9.573], [4.476, 9.098, 7.752], [0.121, 1.109, 10.785], [7.927, 3.803, 6.786], [9.201, 2.363, 15.966], [8.487, 1.21, 6.983], [9.598, 3.921, 10.736], [3.412, 1.315, 12.35], [0.017, 8.71, 9.157], [10.502, 4.704, 11.933], [3.513, 2.834, 6.192], [7.735, 2.209, 15.298], [4.28, 9.936, 15.217], [0.571, 7.324, 5.747], [4.574, 1.642, 6.565], [4.758, 7.742, 8.586], [3.27, 2.357, 11.116], [0.241, 3.375, 9.734], [5.97, 0.291, 10.174], [4.666, 0.981, 14.996], [0.358, 5.767, 6.186], [2.408, 1.801, 9.85], [1.399, 10.206, 12.71], [5.62, 6.753, 7.648], [9.351, 6.058, 8.712], [1.834, 5.658, 10.335], [8.835, 5.015, 9.821], [4.083, 9.208, 6.171], [4.459, 5.276, 10.256], [1.633, 4.96, 11.773], [9.804, 0.37, 7.405], [9.663, 7.402, 9.505], [4.896, 7.964, 5.446], [0.142, 5.61, 7.807], [4.504, 1.344, 8.17], [6.212, 9.404, 12.318], [2.175, 5.773, 13.043], [0.369, 1.413, 8.11], [4.37, 0.25, 5.747], [3.545, 5.879, 14.019], [9.456, 5.36, 5.451], [9.276, 10.16, 12.395], [3.315, 7.041, 8.752], [0.151, 10.242, 11.638], [3.028, 10.253, 12.492], [8.207, 6.273, 7.598], [3.06, 4.377, 6.506], [7.349, 2.369, 7.194], [4.35, 2.866, 15.652], [9.71, 5.046, 23.422], [6.214, 7.853, 23.477], [7.91, 9.809, 19.235], [0.964, 9.004, 23.046], [9.712, 10.296, 23.423], [7.961, 3.753, 23.05], [4.508, 1.035, 17.982], [0.962, 7.534, 21.655], [0.96, 5.01, 21.464], [2.711, 5.046, 23.417], [6.475, 2.625, 16.256], [7.514, 3.024, 13.91], [2.712, 1.17, 21.947], [6.092, 3.749, 19.566], [7.964, 9.003, 23.05], [6.209, 2.603, 23.478], [6.211, 1.167, 21.952], [0.961, 3.754, 23.045], [7.96, 2.282, 21.664], [2.583, 0.984, 19.797], [2.713, 6.42, 21.947], [7.91, 4.979, 19.346], [4.47, 10.259, 21.465], [5.941, 8.963, 19.116], [2.713, 7.856, 23.473], [4.467, 5.01, 21.466], [4.462, 3.754, 23.048], [2.849, 3.783, 19.525], [2.72, 6.262, 19.761], [0.801, 9.972, 19.413], [7.963, 7.533, 21.661], [7.897, 5.97, 17.639], [4.696, 6.718, 13.224], [7.961, 5.007, 21.467], [8.745, 7.1, 16.144], [6.585, 7.735, 13.871], [2.705, 2.304, 18.215], [4.464, 7.534, 21.659], [9.71, 1.168, 21.95], [1.275, 5.791, 17.496], [3.125, 9.55, 16.302], [9.757, 5.719, 19.792], [6.293, 6.229, 19.857], [7.961, 10.258, 21.468], [6.279, 2.233, 18.321], [6.211, 5.044, 23.424], [9.705, 0.929, 19.745], [4.074, 4.374, 14.378], [2.556, 2.316, 16.19], [0.96, 10.259, 21.463], [9.677, 1.939, 17.9], [9.715, 7.856, 23.473], [4.372, 10.139, 19.405], [4.466, 9.004, 23.048], [0.96, 2.283, 21.656], [1.109, 4.983, 19.279], [8.252, 3.158, 18.554], [7.814, 0.669, 17.708], [9.714, 8.867, 19.419], [6.213, 6.418, 21.951], [4.462, 2.284, 21.658], [9.711, 6.419, 21.949], [6.212, 10.294, 23.426], [2.713, 10.296, 23.416], [6.281, 0.89, 19.858], [2.71, 2.606, 23.471], [0.298, 8.044, 16.095], [4.508, 5.014, 19.285], [0.646, 0.394, 17.543], [9.712, 2.606, 23.475], [7.864, 8.552, 17.47], [1.052, 9.953, 15.546], [7.227, 6.576, 12.328], [9.784, 5.747, 14.992], [4.717, 6.34, 17.792], [7.612, 0.695, 14.72], [7.347, 9.834, 16.076], [7.604, 1.07, 12.508], [0.712, 3.125, 18.38], [8.194, 8.528, 14.772], [5.539, 6.258, 11.438], [2.856, 7.393, 17.534], [2.901, 6.616, 15.289], [3.485, 9.524, 13.826], [0.65, 9.139, 10.559], [6.395, 7.287, 18.149], [2.651, 9.061, 19.081], [1.02, 6.163, 15.58], [8.414, 5.014, 13.465]]}, "notes_on_the_results": {"known_limit": "Where our DFT code holds a lanthanide's 4f shell in the core, it uses pslibrary's PAW files with an added f projector. That projector was set by agreement with VASP, so a repeat in VASP isn't wholly independent. "}, "run_times": ["melt and quench of 2 cells with the learned potential PET-MAD, 64 runs (162 atoms): 2,073 to 5,385 s each on 4 vCPUs (AMD EPYC, Intel Xeon).", "r²SCAN relaxation in our DFT code, 128 runs (162 atoms): 126 to 837 s each on 16 vCPUs (AMD EPYC, Intel Xeon).", "HSE06 single point in our DFT code, 4 runs (162 atoms): 454 to 574 s each on 16 vCPUs (AMD EPYC)."]}